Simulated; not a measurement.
{"formula": "Sr7TiN6", "space_group": "Pbcn", "property": "effective masses", "method": {"name": "r²SCAN without spin–orbit coupling or phonons, as the bare bands' conductivity masses, averaged over each edge's carriers at 300 K", "program": "The DFT code and BoltzTraP2 26.3.1", "known_error": "We have no test on bands as narrow as its holes', whose masses depend strongly on the functional, and whose real carriers often hop as small polarons, while in our tests the electrons' masses of 12 semiconductors were 8% off HSE06's."}, "notes": ["A carrier's mass is the harmonic mean over directions.", "The distance to the next band is the least at one k-point, among the states within 0.1 eV of the edge.", "The remaining notes are on the crystal's structure and ground state.", "The gap in r²SCAN is typically 20 to 30% too narrow, by our tests."], "structure": {"cell": {"a": 11.635, "b": 6.632, "c": 13.859}, "sites": [["Sr", "4c", 0, 0.0566, 0.25], ["Sr", "8d", 0.0369, 0.2345, 0.5219], ["Sr", "8d", 0.2063, 0.3909, 0.1201], ["Sr", "8d", 0.233, 0.3398, 0.8731], ["Ti", "4c", 0, 0.5627, 0.25], ["N", "8d", 0.0551, 0.3913, 0.3531], ["N", "8d", 0.1255, 0.2621, 0.7072], ["N", "8d", 0.1649, 0.0912, 0.9974]], "relaxed_in": "r²SCAN", "starting_structure": "a calculated one from the Materials Project"}, "values": {"electron_mass_mₑ": 0.62, "electron_masses_by_direction_mₑ": {"along c": 0.46, "along b": 0.72, "along a": 0.75}, "electron_density_of_states_mass_mₑ": 0.6, "effective_density_of_conduction_states_at_300_K_per_cm3": 1.2e+19, "conduction_bottom_at": "Γ", "distance_to_the_next_conduction_band_eV": 0.28, "hole_mass_mₑ": 9.8, "hole_masses_by_direction_mₑ": {"along a": 5.9, "along c": 11, "along b": 21}, "hole_density_of_states_mass_mₑ": 13, "effective_density_of_valence_states_at_300_K_per_cm3": 1.1e+21, "valence_top_at": "Γ", "distance_to_the_next_valence_band_eV": 0.0}, "ground_state": {"method": "r²SCAN", "program": "dft", "energy_above_hull_meV_per_atom": 0, "magnetic_order": "none"}, "run_times": {"this_property": ["r²SCAN single point with band energies, 6 runs (56 atoms, 8 k-points): from 28 s (bands at 18 k-points) to 5.8 min (bands at 320 k-points) on 16 vCPUs, summing to 15 min.", "BoltzTraP2, band interpolation and Boltzmann transport (56 atoms, 28 bands, 340 irreducible k-points): 12 s on 4 vCPUs (AMD EPYC).", "Together these used 3.9 vCPU-hours."]}}